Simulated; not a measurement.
{"formula": "KLiZnP2O7", "space_group": "Pmc2_1", "property": "surface energy and band edges", "of": {"face": "(1 1 0)", "termination": "half a plane of K, with 2 O at 0.18 Å beneath it as cut"}, "method": {"name": "r²SCAN on a slab", "program": "dft"}, "notes": ["The cut leaves half of one plane on each side, and a face that ends in a whole plane can have very different values.", "The cut breaks 13.1 K–O (2.86 to 3.48 Å), 2.9 Li–O (1.90 to 1.93 Å) and 2.9 Zn–O (1.93 to 1.95 Å) bonds per nm², besides 1.5 K–O (3.57 Å) contacts, for the two new faces together.", "The slab is bare and stoichiometric. A learned potential (PET-OMat) chose its cut and starting positions, from which r²SCAN relaxed it, with its middle held.", "The remaining notes are on the crystal's structure and ground state.", "The gap in r²SCAN is typically 20 to 30% too narrow, by our tests."], "caution": "Some of these results are doubtful; see the notes after them.", "structure": {"cell": {"a": 12.424, "b": 5.054, "c": 10.24}, "sites": [["K", "2a", 0, 0.0097, 0], ["K", "2b", 0.5, 0.5075, 0.2757], ["Li", "4c", 0.2509, 0.4632, 0.9868], ["Zn", "4c", 0.2493, 0.0387, 0.2835], ["P", "4c", 0.1174, 0.4733, 0.7304], ["P", "4c", 0.3825, 0.0307, 0.5359], ["O", "2a", 0, 0.4493, 0.2879], ["O", "2b", 0.5, 0.0592, 0.9835], ["O", "4c", 0.1245, 0.172, 0.7423], ["O", "4c", 0.1265, 0.4252, 0.0934], ["O", "4c", 0.1951, 0.391, 0.3256], ["O", "4c", 0.3057, 0.1173, 0.9443], ["O", "4c", 0.3747, 0.078, 0.1749], ["O", "4c", 0.3735, 0.3259, 0.5269]], "relaxed_in": "r²SCAN", "starting_structure": "a calculated one from the Materials Project", "slab": {"atoms": 240, "thickness_A": 23.4, "surface_cell": {"a": 10.24, "b": 13.41, "gamma": 90.0}}}, "values": {"surface_energy_J_per_m2": null, "ionisation_energy_eV": null, "electron_affinity_eV": null}, "ground_state": {"method": "r²SCAN", "program": "dft", "energy_above_hull_meV_per_atom": 0, "magnetic_order": "none"}, "notes_on_the_results": {"notes": ["More than 3.5 Å below the face, neighbouring atoms move 0.5 Å against each other as the slab relaxes, so it may no longer be a piece of this crystal. So its figures are unreliable, and none is given as a value."], "on_the_method": {"known_error": "None applies, since it gives no value."}}, "run_times": {"this_property": ["The learned potential PET-OMat, first guess at the structure, which DFT may not use (48 atoms): 11 s on 4 vCPUs (Intel Xeon).", "The learned potential PET-OMat, screening and relaxations of candidate slabs, 9 runs: from 9 s (at most 128 atoms) to 20 min (at most 200 atoms, 8 faces) on 16 vCPUs, summing to 63 min.", "r²SCAN single point, 17 runs: from 13 s (48 atoms, 28 k-points) to 20 min (192 atoms, 30 k-points, cell with vacuum) on 16 vCPUs, summing to 50 min.", "r²SCAN single point, 4 runs (48 atoms): from 50 s to 2.0 min (both of those: 24 k-points) on 4 vCPUs (Intel Xeon), summing to 4.6 min.", "r²SCAN relaxation in a fixed cell, 7 runs (cell with vacuum): from 57 s (144 atoms, 2 k-points, 10 steps) to 10 min (240 atoms, 4 k-points, 13 steps) on 16 vCPUs, summing to 28 min.", "r²SCAN single point with band energies, 3 runs (4 k-points, bands at 12 k-points, cell with vacuum): from 2.8 min (192 atoms) to 12 min (240 atoms) on 16 vCPUs, summing to 20 min.", "r²SCAN single point with band energies, 2 runs (48 atoms, bands at 1 k-point): 29 s (8 k-points) and 37 s (12 k-points) on 4 vCPUs (Intel Xeon).", "HSE06 single point with band energies (48 atoms, 8 k-points, bands at 1 k-point): 19 s on 16 vCPUs (AMD EPYC).", "HSE06 single point (144 atoms, 2 k-points, cell with vacuum): 4.2 min on 16 vCPUs (Intel Xeon).", "Together these used 45 vCPU-hours.", "These runs were for 7 cuts of its faces together."]}}